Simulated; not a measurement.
{"formula": "LaCe2Pd2Cu2Si4", "space_group": "Immm", "property": "orbital make-up of the electronic states", "method": {"name": "r²SCAN, with Löwdin's projections of the states", "program": "our DFT code", "known_error": "In our tests on 61 crystals, our DFT code and VASP agreed within 0.05 eV on a centre and 1 point on a share nine times in ten, but another choice of orbitals often changes a share by 10 to 60% of itself, and typically moves a centre by 0.1 eV, or by 0.3 for an early metal's d and 0.7 for a metal's p."}, "notes": ["Our DFT code projects the states on free atoms' orbitals, made orthogonal by Löwdin's method, and our own script averages over energy, so counts and shares are approximate.", "A shell's centre is the mean energy of the middle 80% of its filled states, over all its element's atoms, and its marks are the means around their 10% and 90% points. Its count includes its share of the bonds, so a formally empty shell has one too.", "Energies are from the Fermi level, and states are counted down to −12 eV, or −17 for La 5d, Ce 5d and Si 3p. A shell may have gaps between its marks, so its centre is a mean and needn't be a level. Weight in a distant band can pull a mark far out, and the centre too.", "Densities of states are of both spins, and are converged to about 5%, except beside narrow peaks and in dips. Those at the Fermi level are averaged over about 0.1 eV, so beside a steep edge they take in its tail.", "The rest of the states lies in shells that aren't named, such as most elements' outer s, or in no orbital, as between the atoms. Most metals' empty p shells aren't projected on, so their neighbours' counts and shares take in part of that weight.", "The d shells of La and Ce are wide enough to take in part of the neighbours' states, so their weight in the filled states and at the Fermi level can be too high.", "The f shell of La is empty in the free atom, so its count is mixed in from other states, and its weight in the filled states and at the Fermi level depends much on the projection.", "These states are calculated without spin–orbit coupling, which would split Ce 4f.", "The remaining notes are on the crystal's structure and ground state.", "r²SCAN leaves the 4f electron of trivalent Ce at the Fermi level, which can make an insulator a metal. A partly filled 4f shell has several states in r²SCAN, and a calculation can end in one that is up to 0.1 eV per atom above the lowest.", "r²SCAN can give a metal moments that are too large, or that the real one lacks, and can choose the wrong order."], "values": {"filled_shells": {"La 5d": {"electrons_per_atom": 2.1, "centre_eV": -2.46, "lower_mark_eV": -7.3, "upper_mark_eV": -0.3}, "La 4f": {"electrons_per_atom": 0.2, "centre_eV": -1.76, "lower_mark_eV": -5.0, "upper_mark_eV": -0.2}, "Ce 5d": {"electrons_per_atom": 2.2, "centre_eV": -2.54, "lower_mark_eV": -7.1, "upper_mark_eV": -0.3}, "Ce 4f": {"electrons_per_atom": 1.1, "centre_eV": -0.37, "lower_mark_eV": -2.0, "upper_mark_eV": -0.1}, "Pd 4d": {"electrons_per_atom": 9.2, "centre_eV": -3.62, "lower_mark_eV": -4.8, "upper_mark_eV": -2.1}, "Cu 3d": {"electrons_per_atom": 9.7, "centre_eV": -3.55, "lower_mark_eV": -4.5, "upper_mark_eV": -2.4}, "Si 3p": {"electrons_per_atom": 3.1, "centre_eV": -2.71, "lower_mark_eV": -5.4, "upper_mark_eV": -0.5}}, "states_at_the_fermi_level_per_eV_per_atom": 0.78, "mean_states_per_eV_per_atom_in_ranges_from_the_fermi_level": {"−1.5 to 0 eV": 0.71, "−0.3 to 0 eV": 0.86, "0 to 0.3 eV": 0.61, "0 to 1.5 eV": 1.44}, "shares_at_the_fermi_level_percent": {"Ce 4f": 36, "Si 3p": 23, "Ce 5d": 17, "La 5d": 9, "Pd 4d": 6, "Cu 3d": 3, "La 4f": 1, "the rest": 7}, "states_at_the_fermi_level_per_eV_per_atom_of_its_element": {"La 5d": 0.74, "La 4f": 0.075, "Ce 5d": 0.72, "Ce 4f": 1.53, "Pd 4d": 0.24, "Cu 3d": 0.12, "Si 3p": 0.49}}, "structure": {"cell": {"a": 4.184, "b": 4.23, "c": 24.203}, "sites": [["La", "2a", 0, 0, 0], ["Ce", "4j", 0.5, 0, 0.347], ["Pd", "4j", 0.5, 0, 0.0995], ["Cu", "4i", 0, 0, 0.2493], ["Si", "4i", 0, 0, 0.4499], ["Si", "4j", 0.5, 0, 0.1995]], "relaxed_in": "r²SCAN", "starting_structure": "a calculated one from the Open Quantum Materials Database"}, "ground_state": {"method": "r²SCAN", "program": "our DFT code", "energy_above_hull_meV_per_atom": 11, "magnetic_order": "antiferromagnetic"}, "notes_on_the_results": {"notes": ["Within 1.5 eV of the Fermi level the density of states, per eV and atom and averaged over about 0.1 eV, is highest (4.37) at +1.45 eV. Within 1.5 eV of the Fermi level it is lowest (0.47) at +0.40 eV."]}, "run_times": {"this_property": ["Our DFT code, r²SCAN single point with density of states, with its SCF unconverged (22 atoms, 6×6×6 k-mesh, 1,584-point k-mesh for the density of states, spin-polarised): 5.0 min on 16 vCPUs (AMD EPYC).", "Our DFT code, r²SCAN single point with density of states (22 atoms, 6×6×6 k-mesh, 1,584-point k-mesh for the density of states, spin-polarised): 18 min on 32 vCPUs (AMD EPYC).", "Together these used 11 vCPU-hours."]}}